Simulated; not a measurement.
{"material": "amorphous SiO₂/largely crystalline HfO₂ with an oxide layer of 50% Ba and 50% Rb", "family": "dipole layers between amorphous silica and largely crystalline hafnia", "design": {"dopant": "Ba", "codopant": "Rb", "share": 50}, "added_cations_1e14_per_cm2": {"Ba": 3.63, "Rb": 3.63}, "method": "Learned potentials made this structure. NEP89 quenched the two films, and PET-MAD relaxed them, and then, with every mass set to 25 u, melted the middle of the stack at 5000 K, held it at 3200 K for 4.5 ps, cooled it to 1400 K in 9 ps and then to 100 K, and relaxed it. r²SCAN at 500 eV (PAW, Γ point, dipole correction) then relaxed it for up to 12 steps, towards 0.12 eV/Å. Atoms tagged 0 stayed where the potentials put them, and those tagged 2 moved as one body. The undoped stacks' and crystalline oxides' values were calculated beforehand in the DFT code, with the same PAW files. A threshold shift is the vacuum step of a blank, which is the same stack with a layer of HfO₂, less this stack's.", "check_against_measurements": "This method missed its check: for six elements, differences between mean shifts were 0.32 V off, where 0.25 was allowed and predicting no change gives 0.44. That supports a large change's direction, and not its size. The other quantities are unchecked. No measured shift was compared for Ba. No measured shift was compared for Rb.", "limits": "There is no silicon channel, gate metal or fixed charge, and the layer was put at the interface by hand. The potentials have no explicit long-range electrostatics. PET-MAD's energies favour large dipoles more than r²SCAN's do, so it probably exaggerates differences between layers. The slab's free faces can set its gap. The melt's height is fixed by an assumed volume for each oxide, which the added thickness mostly repeats.", "note": "This is one small glass. Its step scatters from glass to glass by 0.6 to 1.2 V, depending on the layer, so only the mean of many is a prediction. A state's shares are as the DFT code divides it among the atoms, and another division would give other shares.", "zero_of_the_shifts": "The blank only adds HfO₂ to HfO₂, which should shift nothing, yet its vacuum step lies 0.26 ± 0.05 V from that of the stack with no layer, for an unknown cause. So the zero of these shifts is unsure by about that much, and those from the blank were mostly more negative than the measured ones.", "threshold_shift_of_all_cells_V": {"mean": -1.64, "standard_error": 0.106, "cells": 126, "mean_from_the_stack_with_no_layer": -1.378}, "r2SCAN": {"vacuum_step_hafnia_less_silica_eV": -1.386, "slab_gap_eV": 4.011, "highest_filled_state_shares": {"O": 0.94, "Si": 0.04, "Hf": 0.0, "Rb": 0.01, "Ba": 0.01}, "lowest_empty_state_shares": {"O": 0.39, "Si": 0.0, "Hf": 0.61, "Rb": 0.0, "Ba": 0.0}, "threshold_shift_V": -0.613, "largest_force_left_eV_per_angstrom": 0.072, "dopants": {"Ba": {"effective_coordination_number": 4.98, "oxygen_bond_angstrom": 2.673, "share_of_its_oxygens_on_Si": 0.41, "share_of_its_oxygens_on_Hf": 0.59}, "Rb": {"effective_coordination_number": 4.91, "oxygen_bond_angstrom": 2.87, "share_of_its_oxygens_on_Si": 0.56, "share_of_its_oxygens_on_Hf": 0.44}}, "Si_O_Si_bridges": 45, "oxygens_on_one_Si": 6, "O_O_bonds": 0}, "HSE06_on_that_structure": {"vacuum_step_hafnia_less_silica_eV": -1.558, "slab_gap_eV": 5.049}, "structure_from_the_learned_potentials": {"cell_angstrom": [10.5, 10.5, 30.0], "elements": "O O O O Si O O Si O O O Si O O Si O O Si O O O O O O O O O O Si O Si O Si O O Si O Si O O O O Si O Si O O Si O O Si Si Si O O Si O O O O O Si Si O Si Si O Si Si Si O O O O O O O O O O O Hf Hf O Hf Hf O O O O O O O O O O O O O Hf O Hf O Hf O O O Hf O O O O Hf O O O O O Hf O Hf O Hf Hf Hf Hf Hf Hf Hf Hf O O O Hf Hf O O Hf O O O Hf O Hf Rb O O O Rb Ba O Rb Ba Rb O Ba Ba O", "tags": "10111101010011110011001101001001100010001001010101010111000000010100100111211111222121211122212122222212121112221111221211211111212212222222111211111111111111", "positions_angstrom": [[0.86, 2.011, 10.037], [8.316, 8.392, 5.678], [6.751, 3.623, 10.701], [2.091, 4.163, 14.036], [4.588, 8.864, 12.224], [9.739, 8.065, 14.795], [6.318, 6.711, 5.499], [7.2, 2.134, 11.274], [1.421, 1.264, 5.753], [8.098, 8.565, 10.174], [6.534, 1.057, 6.178], [5.37, 5.598, 6.191], [4.202, 7.268, 12.429], [4.739, 4.829, 9.33], [9.168, 6.816, 13.963], [3.878, 0.889, 10.603], [9.181, 1.003, 5.819], [1.27, 0.757, 9.05], [2.002, 1.274, 12.449], [3.057, 9.432, 12.212], [0.269, 9.429, 5.954], [5.67, 9.144, 5.986], [8.484, 7.313, 12.49], [3.335, 6.826, 9.986], [2.613, 5.385, 7.794], [6.656, 6.264, 10.768], [7.86, 4.992, 8.355], [8.038, 2.604, 7.536], [5.758, 4.888, 10.577], [3.978, 0.631, 5.954], [2.709, 4.539, 6.41], [9.237, 6.187, 10.268], [3.457, 6.168, 11.522], [3.137, 3.019, 6.707], [5.168, 0.045, 8.251], [8.206, 8.943, 8.578], [5.482, 9.38, 13.403], [0.126, 0.5, 6.337], [1.202, 4.577, 5.818], [2.591, 0.856, 8.123], [6.682, 2.087, 12.765], [9.595, 8.329, 8.0], [6.825, 8.054, 6.26], [5.21, 9.206, 10.692], [2.78, 1.459, 6.622], [6.517, 1.017, 10.292], [8.992, 4.563, 6.016], [8.07, 7.083, 10.941], [10.44, 6.802, 6.025], [8.861, 1.794, 11.408], [10.389, 5.257, 6.498], [1.077, 4.769, 12.98], [3.793, 6.082, 8.635], [10.362, 5.707, 13.58], [9.4, 3.591, 9.924], [2.526, 0.221, 11.405], [3.939, 5.173, 5.522], [8.042, 10.459, 8.013], [7.034, 8.044, 7.889], [0.086, 0.824, 7.949], [4.993, 6.322, 7.592], [9.786, 8.22, 6.384], [7.77, 4.099, 7.006], [1.565, 10.131, 10.17], [9.235, 4.966, 9.225], [5.182, 0.149, 9.91], [6.305, 4.276, 6.347], [5.329, 0.082, 6.628], [10.198, 2.671, 10.948], [7.97, 1.132, 6.901], [10.423, 5.112, 8.133], [1.974, 5.691, 11.922], [5.817, 2.068, 15.425], [4.734, 1.799, 18.815], [5.712, 7.089, 24.446], [2.698, 0.027, 17.274], [10.208, 3.563, 20.797], [9.618, 5.177, 18.673], [4.594, 0.163, 20.836], [4.244, 8.85, 18.996], [8.474, 1.838, 22.684], [1.754, 8.834, 24.073], [4.341, 0.086, 22.974], [9.788, 9.101, 18.581], [9.588, 3.588, 22.973], [6.038, 5.4, 20.435], [5.753, 5.332, 22.491], [4.57, 3.524, 20.842], [7.075, 4.224, 17.234], [6.987, 7.048, 19.99], [8.154, 7.084, 24.499], [2.902, 0.085, 24.497], [3.225, 5.336, 22.685], [3.916, 3.591, 17.136], [0.461, 7.087, 24.445], [9.773, 7.083, 20.888], [5.712, 3.585, 24.448], [0.504, 8.834, 22.488], [2.902, 3.585, 24.501], [1.754, 5.335, 24.073], [8.153, 0.085, 24.497], [7.006, 8.834, 24.074], [4.766, 5.391, 18.888], [1.754, 1.833, 24.073], [1.527, 7.431, 19.661], [0.502, 5.336, 22.487], [9.686, 0.072, 20.842], [3.272, 0.239, 19.09], [4.563, 7.082, 20.874], [3.225, 1.837, 22.684], [8.476, 8.835, 22.684], [8.474, 5.336, 22.683], [0.277, 8.801, 20.327], [2.134, 5.051, 19.445], [9.784, 1.655, 18.814], [7.104, 0.123, 20.601], [8.153, 3.587, 24.5], [5.752, 1.827, 22.491], [5.751, 2.751, 17.157], [0.502, 1.826, 22.489], [3.499, 3.668, 19.078], [7.099, 3.66, 20.148], [7.005, 1.834, 24.075], [5.881, 8.816, 20.24], [3.356, 6.951, 18.966], [0.309, 5.455, 20.227], [0.509, 1.683, 20.371], [8.714, 3.383, 18.189], [4.339, 3.586, 22.977], [6.047, 1.876, 20.403], [2.902, 7.085, 24.498], [5.753, 8.833, 22.49], [6.972, 9.229, 18.454], [9.591, 0.086, 22.972], [7.005, 5.335, 24.075], [3.225, 8.835, 22.684], [0.462, 3.587, 24.443], [4.34, 7.087, 22.974], [5.712, 0.086, 24.446], [0.461, 0.086, 24.445], [2.162, 2.175, 19.357], [8.366, 0.054, 19.047], [7.245, 1.693, 18.363], [9.591, 7.086, 22.972], [8.122, 10.013, 13.107], [8.029, 6.068, 14.826], [0.233, 3.582, 12.174], [4.558, 4.913, 11.76], [5.213, 9.686, 16.07], [8.121, 3.554, 14.47], [2.999, 7.156, 17.104], [1.489, 2.397, 16.133], [1.146, 8.679, 16.455], [4.172, 5.771, 15.122], [1.654, 10.331, 20.209], [8.093, 6.964, 17.425], [4.11, 2.419, 13.238], [9.439, 3.059, 16.49]]}, "structure_after_r2SCAN": {"cell_angstrom": [10.5, 10.5, 30.0], "elements": "O O O O Si O O Si O O O Si O O Si O O Si O O O O O O O O O O Si O Si O Si O O Si O Si O O O O Si O Si O O Si O O Si Si Si O O Si O O O O O Si Si O Si Si O Si Si Si O O O O O O O O O O O Hf Hf O Hf Hf O O O O O O O O O O O O O Hf O Hf O Hf O O O Hf O O O O Hf O O O O O Hf O Hf O Hf Hf Hf Hf Hf Hf Hf Hf O O O Hf Hf O O Hf O O O Hf O Hf Rb O O O Rb Ba O Rb Ba Rb O Ba Ba O", "tags": "10111101010011110011001101001001100010001001010101010111000000010100100111211111222121211122212122222212121112221111221211211111212212222222111211111111111111", "positions_angstrom": [[0.86, 1.994, 10.056], [8.316, 8.392, 5.678], [6.735, 3.601, 10.637], [2.078, 4.189, 13.993], [4.573, 8.806, 12.157], [9.559, 7.973, 14.818], [6.318, 6.711, 5.499], [7.164, 2.113, 11.219], [1.421, 1.264, 5.753], [8.082, 8.57, 10.165], [6.534, 1.057, 6.178], [5.37, 5.598, 6.191], [4.233, 7.209, 12.414], [4.717, 4.806, 9.306], [9.062, 6.76, 13.892], [3.855, 0.823, 10.613], [9.181, 1.003, 5.819], [1.27, 0.757, 9.05], [1.966, 1.136, 12.479], [3.016, 9.296, 12.112], [0.269, 9.429, 5.954], [5.67, 9.144, 5.986], [8.436, 7.34, 12.45], [3.338, 6.827, 9.979], [2.613, 5.385, 7.794], [6.633, 6.244, 10.743], [7.86, 4.992, 8.355], [8.038, 2.604, 7.536], [5.74, 4.868, 10.547], [3.978, 0.631, 5.954], [2.709, 4.539, 6.41], [9.219, 6.183, 10.267], [3.444, 6.14, 11.504], [3.137, 3.019, 6.707], [5.168, 0.045, 8.251], [8.206, 8.943, 8.578], [5.444, 9.392, 13.314], [0.126, 0.5, 6.337], [1.202, 4.577, 5.818], [2.591, 0.856, 8.123], [6.606, 2.067, 12.69], [9.595, 8.329, 8.0], [6.825, 8.054, 6.26], [5.194, 9.144, 10.629], [2.78, 1.459, 6.622], [6.504, 0.976, 10.257], [8.992, 4.563, 6.016], [8.038, 7.084, 10.908], [10.44, 6.802, 6.025], [8.828, 1.798, 11.392], [10.389, 5.257, 6.498], [1.05, 4.782, 12.95], [3.793, 6.082, 8.635], [10.309, 5.708, 13.518], [9.414, 3.586, 9.908], [2.497, 0.133, 11.39], [3.939, 5.173, 5.522], [8.042, 10.459, 8.013], [7.034, 8.044, 7.889], [0.086, 0.824, 7.949], [4.993, 6.322, 7.592], [9.786, 8.22, 6.384], [7.77, 4.099, 7.006], [1.532, 10.099, 10.138], [9.235, 4.966, 9.225], [5.164, 0.109, 9.898], [6.305, 4.276, 6.347], [5.329, 0.082, 6.628], [10.18, 2.658, 10.943], [7.97, 1.132, 6.901], [10.423, 5.112, 8.133], [1.945, 5.693, 11.878], [5.739, 1.816, 15.248], [4.627, 1.699, 18.57], [5.611, 6.989, 24.182], [2.578, -0.085, 17.059], [10.093, 3.466, 20.519], [9.536, 5.074, 18.386], [4.486, 0.084, 20.59], [4.125, 8.775, 18.79], [8.374, 1.737, 22.42], [1.654, 8.734, 23.808], [4.24, -0.014, 22.709], [9.65, 9.006, 18.333], [9.487, 3.487, 22.709], [5.923, 5.301, 20.174], [5.652, 5.232, 22.226], [4.458, 3.432, 20.575], [7.018, 4.07, 16.924], [6.881, 6.956, 19.774], [8.053, 6.983, 24.234], [2.801, -0.015, 24.233], [3.124, 5.236, 22.421], [3.834, 3.453, 16.86], [0.36, 6.987, 24.18], [9.722, 6.974, 20.62], [5.611, 3.485, 24.184], [0.403, 8.733, 22.223], [2.801, 3.485, 24.236], [1.653, 5.235, 23.808], [8.052, -0.016, 24.232], [6.906, 8.734, 23.81], [4.677, 5.281, 18.61], [1.654, 1.733, 23.808], [1.372, 7.398, 19.148], [0.402, 5.236, 22.222], [9.574, -0.042, 20.582], [3.159, 0.163, 18.862], [4.442, 6.97, 20.607], [3.124, 1.736, 22.42], [8.376, 8.734, 22.419], [8.373, 5.236, 22.418], [0.181, 8.699, 20.043], [2.063, 4.993, 19.219], [9.672, 1.539, 18.574], [6.997, 0.026, 20.378], [8.052, 3.486, 24.236], [5.652, 1.727, 22.226], [5.672, 2.604, 16.92], [0.401, 1.726, 22.224], [3.398, 3.578, 18.794], [6.989, 3.57, 19.89], [6.904, 1.733, 23.81], [5.771, 8.729, 19.996], [3.272, 6.857, 18.707], [0.208, 5.338, 19.944], [0.403, 1.577, 20.11], [8.638, 3.274, 17.929], [4.238, 3.486, 22.712], [5.942, 1.782, 20.156], [2.801, 6.985, 24.234], [5.652, 8.733, 22.226], [6.836, 9.147, 18.225], [9.49, -0.014, 22.707], [6.904, 5.235, 23.81], [3.124, 8.735, 22.419], [0.361, 3.487, 24.178], [4.239, 6.987, 22.71], [5.611, -0.014, 24.182], [0.36, -0.015, 24.18], [2.052, 2.097, 19.116], [8.252, -0.045, 18.819], [7.144, 1.597, 18.143], [9.49, 6.986, 22.707], [8.042, 10.031, 13.176], [7.893, 5.958, 14.652], [0.22, 3.563, 12.169], [4.536, 4.874, 11.724], [5.014, 9.486, 15.943], [8.117, 3.483, 14.299], [3.107, 7.081, 16.83], [1.439, 2.177, 15.787], [1.087, 8.489, 16.322], [4.354, 5.644, 14.991], [1.542, 10.242, 19.971], [8.007, 6.916, 17.207], [4.073, 2.352, 13.208], [9.436, 2.925, 16.268]]}, "run_times": ["melt and quench of 2 cells with the learned potential PET-MAD, 64 runs (158 atoms): 2,030 to 7,822 s each on 4 vCPUs (AMD EPYC, Intel Xeon).", "r²SCAN relaxation, 126 runs (158 atoms): 132 to 1,208 s each on 16 vCPUs (AMD EPYC, Intel Xeon).", "HSE06 single point, 4 runs (158 atoms): 403 to 913 s each on 16 vCPUs (AMD EPYC, Intel Xeon)."]}